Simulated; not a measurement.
{"formula": "MgMnPt2", "space_group": "I4/mmm", "property": "magnetocrystalline anisotropy and orbital moments", "method": {"name": "r²SCAN with spin–orbit coupling, in the projected form, by second variation, summed by tetrahedra", "program": "dft", "known_error": "On 20 ferromagnetic metals in our tests, given their measured structures and orders, it had the measured easy direction for 16 and the anisotropy constant within a factor of two for 10, but another order can reverse its sign. r²SCAN has no unique form for spins that can tilt. On 60 random magnets with small cells, in the DFT code but with smearing, older PAW data and coarser k-meshes, the spin–orbit part in its multicollinear form, which we trust less, differed from the projected form's by a median of 21%, and had the other sign for 6. In the projected form, second variation came within 10% of self-consistent runs for 56 of the 58 of those that had both."}, "notes": ["With so heavy an element, second variation can be a third off a self-consistent result.", "The anisotropy is for 0 K, and includes the dipolar energy. We haven't tested the orbital moments against measurements.", "The remaining notes are on the crystal's structure and ground state.", "r²SCAN can give a metal moments that are too large, or that the real one lacks, and can choose the wrong order."], "structure": {"cell": {"a": 4.125, "c": 7.119}, "sites": [["Mg", "2a", 0, 0, 0], ["Mn", "2b", 0, 0, 0.5], ["Pt", "4d", 0, 0.5, 0.25]], "relaxed_in": "r²SCAN", "starting_structure": "a calculated one from the Open Quantum Materials Database"}, "values": {"anisotropy_constant_MJ_per_m3": 2.32, "anisotropy_energy_meV_per_magnetic_atom": 0.88, "easy_axis": "c", "direction_is_clear_of_the_k_point_error": true, "orbital_moments_μB": {"spins along c": {"Mn": 0.029}, "spins along a": {"Mn": 0.023}}}, "ground_state": {"method": "r²SCAN", "program": "dft", "energy_above_hull_meV_per_atom": 27, "magnetic_order": "antiferromagnetic"}, "notes_on_the_results": {"notes": ["In the calculated order, spins are parallel out to 4.12 Å, and opposed in all of the Mn–Mn pairs at 4.60 Å and in none at 5.83 Å. The real crystal's pattern can be another.", "Spin–orbit coupling is added to the collinear state by second variation. In r²SCAN the spin moments within atomic spheres are Mg ±0.03, Mn ±4.10 μB.", "The easy axis is c. Spins at right angles to it, along a, cost 0.88 meV per magnetic atom more, so K = 2.32 MJ/m³, to within about 0.07 from the k-points and how they are summed.", "In meV per magnetic atom, the energy along a less that along c is made of +0.94 from spin–orbit coupling in second variation with smearing, +0.01 from removing the smearing and −0.07 from the dipolar fields between the atoms (without a sample's shape). Half the change in each element's spin–orbit energy is Mg +0.00, Mn −0.24, Pt +1.21. That splits what two elements cause together equally between them, and would add up to the first part if second order were exact.", "Orbital moments are means over a site's atoms, projected on orthogonalised (Löwdin) atomic orbitals, in second variation, and positive where parallel to the atom's spin.", "The dipolar part is summed over the spin density of the run without spin–orbit coupling. It leaves out each atom's field on itself, taking an atom to be all the points that lie nearest to it.", "In its projected form, r²SCAN sees the spin density only along the direction that is being tested, so a tilt of the spins away from that direction has no exchange field.", "The finest k-mesh has 11,664 points. The directions' energies are summed on it by tetrahedra, which have no smearing but converge more slowly with the k-mesh. The density, the spin and orbital moments and the elements' shares have a Gaussian smearing of 0.1 eV. The PAW data and the cutoff, of 627 eV, are the defaults of the DFT code."]}, "run_times": {"this_property": ["r²SCAN single point (8 atoms, 432 k-points, spin-polarised): 52 s on 4 vCPUs (Intel Xeon).", "NumPy and SciPy, dipolar sum over the spin density: 8 s on 4 vCPUs (Intel Xeon).", "r²SCAN single point with force-theorem magnetic anisotropy, continued from the converged state, 2 runs (8 atoms, 432 k-points, spin-polarised): 6.8 min (3,456-point k-mesh for the non-self-consistent bands) and 14 min (11,664-point k-mesh for the non-self-consistent bands) on 4 vCPUs (Intel Xeon).", "Together these used 86 vCPU-minutes."]}}